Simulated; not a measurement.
{"formula": "Cd4TeSeS2", "space_group": "I-42m", "property": "point defect", "of": {"defect": "Fe on Cd's site"}, "method": {"name": "r²SCAN+rVV10 supercell at one k-point, searched from several starting structures in PBEsol, corrected for its size, and set against HSE06's band edges", "program": "VASP 6.6.1, with our DFT code for the band edges and the permittivity, and pydefect 0.10.1 for the correction", "known_error": "Twenty-nine levels of Ti to Cu, nearly all in tetrahedral semiconductors, were 0.2 eV from measured ones on average, but both in gaps of over 3.5 eV were 0.8 too high; formation energies were 0.5 eV off for Schottky and Frenkel pairs, nearly all in halides, and a like calculation of neutral oxygen vacancies was 0.8 eV off."}, "notes": ["Charges from +4 to −4 were calculated, in a supercell of 48 atoms whose images lie 11.4 Å apart. There, at one mean-value k-point, away from Γ, VASP relaxed 50 defect structures with PBEsol, and then, with r²SCAN+rVV10, the best at each charge that the defect held. A relaxation stops, often at its first step in the second functional, once it is predicted to gain under 4 meV more in the first or 8 meV in the second, and that gain is counted. One that runs out of steps may have up to 50 meV left. The size correction (after Kumagai and Oba) uses a static permittivity of 9.8.", "Where Fe has a partly filled d or f shell, its levels are less sure, since r²SCAN misplaces such a shell.", "An electron that might trap itself beside it wasn't sought. Only the nearest neighbours are listed, so longer bonds may be left out.", "The remaining notes are on the crystal's structure and ground state.", "Without spin–orbit coupling, a narrow gap in r²SCAN+rVV10 of a compound of Sb, Te, Hg or Tl can be too wide as well as too narrow.", "With spin–orbit coupling a gap in r²SCAN+rVV10 is usually too narrow, so it needn't be nearer the real one than the gap without."], "values": {"host_band_gap_eV": 1.59, "stable_charges": [1, 0], "transition_levels": [{"charges": "+1/0", "above_valence_band_eV": 0.75, "below_conduction_band_eV": 0.84}], "formation_energy_with_fermi_level_at_valence_band_top_eV": {"+1": -0.32, "0": 0.43, "-1": 2.68}, "formation_energy_with_fermi_level_in_mid_gap_eV": 0.43, "growth_for_these_energies": {"favours_the_defect": "most", "chemical_potentials_from_elements_at_0_K_eV": {"Fe": 0.0, "Cd": -0.51}, "in_equilibrium_with": ["the phases into which the crystal would decompose, in its place", "solid CdS from the Materials Project", "solid FeS from the Materials Project"]}, "unpaired_electrons": {"+1": 5, "0": 4}, "capture_of_a_carrier": {"charge_before": 1, "captures": "electron", "zero_phonon_line_eV": 0.84, "relaxation_energy_eV": 0.24, "mean_phonon_energy_meV": 26, "huang_rhys_factor": 9.2, "classical_barrier_to_nonradiative_capture_eV": 0.39, "emission_peak_if_radiative_eV": 0.61, "emission_width_at_300_K_eV": 0.27}}, "structure": {"cell": {"a": 6.09, "c": 12.104}, "sites": [["Cd", "8i", 0.2392, 0.2392, 0.3644], ["Te", "2a", 0, 0, 0], ["Se", "2b", 0, 0, 0.5], ["S", "4d", 0, 0.5, 0.25]], "relaxed_in": "r²SCAN+rVV10", "starting_structure": "a calculated one from the Alexandria database"}, "ground_state": {"method": "r²SCAN+rVV10", "program": "our DFT code", "energy_above_hull_meV_per_atom": 24, "magnetic_order": "none"}, "notes_on_the_results": {"notes": ["Aligned by the mean electrostatic potential, HSE06's valence-band top lies 0.28 eV below r²SCAN+rVV10's, and its conduction-band bottom 0.24 eV above r²SCAN+rVV10's, whose gap is 1.07 eV with the supercell's settings. These values leave out spin–orbit coupling, which narrows the ground state's gap by 0.14 eV. Unless it is said below, a deep level stays put while those edges move, so its depth changes by that edge's shift.", "At a charge of 0, with four unpaired electrons and 93% of the atoms' spin on one Fe, it has 2 S at 2.34 Å, 1 Se at 2.48 Å and 1 Te at 2.67 Å, where Cd had 2 S at 2.56 Å, 1 Se at 2.63 Å and 1 Te at 2.78 Å. At a charge of +1, with five unpaired electrons and 84% of the atoms' spin on one Fe, it has 2 S at 2.30 Å, 1 Se at 2.40 Å and 1 Te at 2.59 Å, where Cd had 2 S at 2.56 Å, 1 Se at 2.63 Å and 1 Te at 2.78 Å.", "These energies put the crystal 24 meV per atom above its competing phases of other formulas, which is within the functional's error, so it is taken as level with them, which narrows the chemical potentials' range or fixes them.", "At a charge of +1 the defect can capture an electron from the conduction-band bottom, which frees 0.84 eV. The atoms then move, by 2.0 amu^½ Å in mass-weighted distance, and give 0.24 eV to phonons, so the emission peaks at 0.61 eV. Of that relaxation, 0.09 eV is the correction for the cell's size, mostly for the ions' polarisation beyond it. The motion and its forces are only those within the cell. By the forces that set off that motion, the phonons' mean energy is 26 meV, and so the Huang–Rhys factor is 9.2. That makes the band 0.18 eV wide at half its height in the cold, and 0.27 eV at 300 K. The two states' parabolas cross 0.39 eV up, which is the classical barrier to capture without light. Any error in HSE06's gap passes into these energies. Stiff modes rule the phonons' mean energy, so the Huang–Rhys factor is a lower bound. This isn't the light of a transition within Fe's own d or f shells, which wasn't calculated. In our tests in GaN, this method's emission peaks were 0.15 to 0.9 eV too low.", "With the Fermi level at the valence-band top, the formation energy is 3.11 eV at a charge of +4, 1.23 eV at +2, 5.59 eV at −2, 9.18 eV at −3 and 12.48 eV at −4. By these runs those charges are never stable, and in a larger cell the defect may not keep them.", "With the Fermi level less than 0.32 eV above the valence-band top its energy is below zero, so it would form until it had pushed the Fermi level back."]}, "run_times": {"this_property": ["Our DFT code, r²SCAN single point, 2 runs (8 atoms): 6 s (75 k-points) and 24 s (200 k-points) on 4 vCPUs.", "Our DFT code, r²SCAN single point with band energies, 3 runs (8 atoms, 75 k-points): from 10 s (bands at 4 k-points) to 15 s (bands at 3 k-points) on 4 vCPUs (Intel Xeon), summing to 36 s.", "Our DFT code, HSE06 single point (8 atoms, 75 k-points): 44 s on 16 vCPUs (AMD EPYC).", "Our DFT code, r²SCAN DFPT Γ-point phonons, permittivity and Born charges with their ground state (8 atoms, 5×5×5 k-mesh, 8×8×8 k-mesh for the density and further k-points of its own for the field's response): 2.3 min on 16 vCPUs (AMD EPYC).", "pydefect, finite-size charge corrections, 62 runs: 2 to 3 s each on 4 vCPUs, summing to 2.4 min.", "Its runs, timed or not, include those on the perfect crystal, and any on an element, but not those behind its hull of competing phases."]}}